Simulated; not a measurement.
{"material": "amorphous SiO₂/largely crystalline HfO₂ with an oxide layer of 75% Nb and 25% La", "family": "dipole layers between amorphous silica and largely crystalline hafnia", "design": {"dopant": "Nb", "codopant": "La", "share": 25}, "added_cations_1e14_per_cm2": {"La": 1.81, "Nb": 5.44}, "method": "Learned potentials made this structure. NEP89 quenched the two films, and PET-MAD relaxed them, and then, with every mass set to 25 u, melted the middle of the stack at 5000 K, held it at 3200 K for 4.5 ps, cooled it to 1400 K in 9 ps and then to 100 K, and relaxed it. r²SCAN at 500 eV (PAW, Γ point, dipole correction) then relaxed it for up to 12 steps, towards 0.12 eV/Å. Atoms tagged 0 stayed where the potentials put them, and those tagged 2 moved as one body. The undoped stacks' and crystalline oxides' values were calculated beforehand in the DFT code, with the same PAW files. A threshold shift is the vacuum step of a blank, which is the same stack with a layer of HfO₂, less this stack's.", "check_against_measurements": "This method missed its check: for six elements, differences between mean shifts were 0.32 V off, where 0.25 was allowed and predicting no change gives 0.44. That supports a large change's direction, and not its size. The other quantities are unchecked. No measured shift was compared for Nb.", "limits": "There is no silicon channel, gate metal or fixed charge, and the layer was put at the interface by hand. The potentials have no explicit long-range electrostatics. PET-MAD's energies favour large dipoles more than r²SCAN's do, so it probably exaggerates differences between layers. The slab's free faces can set its gap. The melt's height is fixed by an assumed volume for each oxide, which the added thickness mostly repeats.", "note": "This is one small glass. Its step scatters from glass to glass by 0.6 to 1.2 V, depending on the layer, so only the mean of many is a prediction. A state's shares are as the DFT code divides it among the atoms, and another division would give other shares.", "zero_of_the_shifts": "The blank only adds HfO₂ to HfO₂, which should shift nothing, yet its vacuum step lies 0.26 ± 0.05 V from that of the stack with no layer, for an unknown cause. So the zero of these shifts is unsure by about that much, and those from the blank were mostly more negative than the measured ones. This layer's mean shift is negative from the blank and positive from the stack with no layer, so the calculation doesn't show which way it moves a threshold.", "threshold_shift_of_all_cells_V": {"mean": -0.256, "standard_error": 0.071, "cells": 127, "mean_from_the_stack_with_no_layer": 0.009}, "r2SCAN": {"vacuum_step_hafnia_less_silica_eV": -1.83, "slab_gap_eV": 3.308, "highest_filled_state_shares": {"O": 0.96, "Si": 0.0, "Hf": 0.03, "Nb": 0.01, "La": 0.0}, "lowest_empty_state_shares": {"O": 0.32, "Si": 0.0, "Hf": 0.05, "Nb": 0.63, "La": 0.01}, "threshold_shift_V": 0.408, "largest_force_left_eV_per_angstrom": 0.115, "dopants": {"La": {"effective_coordination_number": 5.03, "oxygen_bond_angstrom": 2.434, "share_of_its_oxygens_on_Si": 0.45, "share_of_its_oxygens_on_Hf": 0.18}, "Nb": {"effective_coordination_number": 4.84, "oxygen_bond_angstrom": 1.935, "share_of_its_oxygens_on_Si": 0.21, "share_of_its_oxygens_on_Hf": 0.57}}, "Si_O_Si_bridges": 43, "oxygens_on_one_Si": 10, "O_O_bonds": 0}, "structure_from_the_learned_potentials": {"cell_angstrom": [10.5, 10.5, 30.0], "elements": "O O Si O O O O O O Si Si O Si Si Si O O O Si O O O Si O O O Si Si O O Si O O O Si O Si O O Si O O O O O Si O Si O Si Si O O Si Si Si O O O O O Si O O O O Si Si O O O O Hf Hf O Hf O O Hf O Hf O O Hf Hf O Hf O Hf O O O O O O Hf O O O O O Hf O Hf O O Hf Hf O O Hf O O O O O O O O O Hf O O O O Hf O O Hf Hf Hf O O Hf O Hf Hf O O O O O Hf O Nb Nb Nb O Nb O O O O O Nb O O O O La O O O O O O La O Nb O", "tags": "10000100011111010100010000011110100100011101110110011100100100010010101011121212111122212122221111112211112121212221212212112212111122222222112211111111111111111111111111", "positions_angstrom": [[4.928, 4.263, 10.184], [2.27, 1.735, 8.49], [4.449, 5.534, 6.292], [8.019, 7.15, 5.3], [8.524, 3.012, 6.524], [10.11, 5.502, 10.412], [5.318, 6.712, 5.551], [0.569, 9.319, 8.74], [6.514, 10.289, 7.79], [3.002, 0.805, 9.61], [3.108, 7.607, 11.441], [5.97, 8.489, 9.911], [1.236, 3.852, 12.011], [2.415, 1.154, 12.456], [6.81, 8.898, 8.607], [7.397, 4.003, 13.631], [5.598, 1.404, 5.927], [8.337, 9.058, 9.218], [6.651, 0.181, 6.192], [6.735, 7.722, 7.497], [9.37, 0.597, 7.943], [4.026, 1.069, 12.721], [8.494, 4.187, 7.637], [1.124, 5.967, 8.415], [9.398, 8.479, 6.99], [2.342, 7.92, 7.268], [1.857, 1.486, 6.902], [9.712, 3.884, 10.243], [4.446, 1.323, 10.14], [0.375, 4.743, 13.019], [7.162, 3.757, 12.052], [7.057, 4.287, 8.337], [7.215, 6.546, 15.03], [2.818, 5.676, 6.198], [5.484, 4.293, 8.682], [4.248, 6.522, 11.143], [4.62, 2.615, 6.425], [8.17, 0.663, 5.755], [8.886, 5.684, 7.22], [5.548, 8.93, 11.43], [1.834, 7.36, 10.477], [6.719, 5.282, 11.546], [1.88, 10.378, 6.67], [3.888, 9.017, 11.315], [0.355, 2.997, 10.922], [1.177, 5.93, 10.041], [4.791, 5.529, 7.887], [9.813, 8.478, 16.363], [6.122, 10.438, 11.637], [1.972, 9.331, 7.903], [1.638, 6.504, 6.949], [8.423, 3.502, 11.11], [1.576, 0.068, 13.353], [5.075, 5.212, 11.498], [9.27, 1.555, 6.62], [6.573, 7.714, 5.878], [2.045, 4.853, 10.939], [0.367, 1.914, 6.343], [4.869, 4.063, 5.692], [6.161, 2.506, 11.852], [4.868, 2.918, 8.026], [9.285, 6.987, 6.338], [3.149, 9.836, 8.895], [4.752, 4.648, 12.976], [9.59, 3.572, 8.665], [6.321, 9.27, 5.405], [5.192, 1.251, 11.584], [9.541, 9.507, 8.246], [2.064, 0.76, 10.926], [3.066, 2.214, 6.105], [3.606, 9.923, 18.866], [0.346, 6.641, 5.947], [4.901, 4.278, 20.578], [8.358, 4.231, 20.478], [10.134, 0.469, 21.094], [3.091, 0.711, 23.163], [6.541, 8.293, 21.005], [8.341, 9.803, 22.684], [4.76, 9.442, 20.552], [6.59, 7.398, 24.698], [10.118, 1.654, 19.451], [2.697, 7.588, 13.039], [9.962, 5.676, 20.94], [6.847, 1.495, 19.156], [10.091, 5.959, 23.174], [3.087, 4.585, 24.648], [8.344, 3.294, 24.271], [4.76, 7.609, 19.606], [4.842, 8.546, 24.268], [2.935, 0.868, 16.952], [1.342, 7.075, 22.882], [4.84, 1.83, 22.878], [4.842, 7.077, 22.88], [3.089, 9.835, 24.631], [10.07, 8.429, 20.795], [8.225, 9.479, 20.631], [6.814, 4.223, 16.385], [6.541, 7.448, 17.459], [6.173, 9.815, 18.92], [5.266, 9.693, 16.057], [10.09, 7.397, 24.697], [3.091, 5.958, 23.174], [3.083, 0.472, 21.02], [1.44, 4.2, 20.505], [6.544, 3.102, 20.51], [9.604, 7.152, 17.278], [6.59, 5.961, 23.172], [2.94, 1.454, 19.139], [10.095, 2.145, 24.691], [1.341, 5.685, 19.127], [8.341, 8.549, 24.269], [2.545, 8.781, 15.348], [8.346, 4.553, 22.692], [1.345, 1.829, 22.872], [1.337, 9.801, 22.684], [6.57, 0.462, 21.002], [6.593, 9.841, 24.64], [3.26, 3.112, 20.432], [4.846, 9.802, 22.685], [10.096, 4.587, 24.649], [1.283, 9.553, 20.621], [3.091, 2.141, 24.698], [1.3, 2.782, 18.962], [8.225, 5.524, 18.843], [4.837, 4.551, 22.692], [4.84, 3.294, 24.273], [10.128, 3.172, 20.83], [6.592, 4.588, 24.642], [2.295, 9.372, 17.277], [4.847, 1.244, 16.521], [10.008, 6.955, 19.342], [2.899, 8.304, 20.895], [8.34, 7.078, 22.88], [10.093, 0.71, 23.165], [6.591, 2.148, 24.694], [1.341, 8.545, 24.269], [6.591, 0.712, 23.166], [3.094, 7.395, 24.7], [10.09, 9.839, 24.64], [8.342, 1.829, 22.878], [4.58, 5.54, 15.443], [8.464, 2.769, 18.95], [1.344, 3.294, 24.27], [1.341, 4.55, 22.689], [2.853, 7.01, 19.349], [7.956, 5.725, 16.536], [5.668, 4.272, 14.78], [1.266, 8.182, 18.982], [1.238, 8.726, 13.738], [4.877, 2.624, 15.146], [10.31, 7.948, 14.906], [8.568, 0.254, 19.075], [4.87, 1.984, 18.454], [5.904, 8.056, 12.726], [6.758, 9.371, 17.185], [6.791, 0.942, 17.091], [9.337, 5.14, 15.592], [6.711, 5.642, 21.054], [5.304, 5.345, 18.989], [9.195, 6.139, 13.415], [8.355, 9.198, 16.202], [8.203, 7.957, 19.281], [2.085, 2.708, 12.774], [0.353, 9.562, 16.86], [0.129, 8.059, 12.5], [3.2, 7.458, 17.593], [4.69, 7.684, 14.682], [3.154, 5.614, 20.931], [6.514, 6.877, 19.505], [1.172, 0.296, 19.018]]}, "structure_after_r2SCAN": {"cell_angstrom": [10.5, 10.5, 30.0], "elements": "O O Si O O O O O O Si Si O Si Si Si O O O Si O O O Si O O O Si Si O O Si O O O Si O Si O O Si O O O O O Si O Si O Si Si O O Si Si Si O O O O O Si O O O O Si Si O O O O Hf Hf O Hf O O Hf O Hf O O Hf Hf O Hf O Hf O O O O O O Hf O O O O O Hf O Hf O O Hf Hf O O Hf O O O O O O O O O Hf O O O O Hf O O Hf Hf Hf O O Hf O Hf Hf O O O O O Hf O Nb Nb Nb O Nb O O O O O Nb O O O O La O O O O O O La O Nb O", "tags": "10000100011111010100010000011110100100011101110110011100100100010010101011121212111122212122221111112211112121212221212212112212111122222222112211111111111111111111111111", "positions_angstrom": [[4.94, 4.297, 10.189], [2.27, 1.735, 8.49], [4.449, 5.534, 6.292], [8.019, 7.15, 5.3], [8.524, 3.012, 6.524], [10.148, 5.53, 10.411], [5.318, 6.712, 5.551], [0.569, 9.319, 8.74], [6.514, 10.289, 7.79], [3.022, 0.813, 9.603], [3.136, 7.655, 11.433], [5.97, 8.507, 9.915], [1.293, 3.898, 11.995], [2.467, 1.208, 12.446], [6.81, 8.898, 8.607], [7.457, 4.086, 13.61], [5.598, 1.404, 5.927], [8.338, 9.052, 9.218], [6.651, 0.181, 6.192], [6.735, 7.722, 7.497], [9.37, 0.597, 7.943], [4.078, 1.111, 12.704], [8.494, 4.187, 7.637], [1.124, 5.967, 8.415], [9.398, 8.479, 6.99], [2.342, 7.92, 7.268], [1.857, 1.486, 6.902], [9.752, 3.914, 10.235], [4.468, 1.348, 10.123], [0.451, 4.794, 13.012], [7.205, 3.811, 12.035], [7.057, 4.287, 8.337], [7.321, 6.641, 15.033], [2.818, 5.676, 6.198], [5.484, 4.293, 8.682], [4.28, 6.576, 11.133], [4.62, 2.615, 6.425], [8.17, 0.663, 5.755], [8.886, 5.684, 7.22], [5.561, 8.984, 11.424], [1.861, 7.393, 10.471], [6.762, 5.327, 11.5], [1.88, 10.378, 6.67], [3.9, 9.073, 11.305], [0.405, 3.042, 10.916], [1.213, 5.96, 10.035], [4.791, 5.529, 7.887], [9.852, 8.611, 16.33], [6.16, 10.487, 11.601], [1.972, 9.331, 7.903], [1.638, 6.504, 6.949], [8.476, 3.537, 11.122], [1.623, 0.151, 13.363], [5.119, 5.271, 11.484], [9.27, 1.555, 6.62], [6.573, 7.714, 5.878], [2.097, 4.889, 10.918], [0.367, 1.914, 6.343], [4.869, 4.063, 5.692], [6.195, 2.562, 11.841], [4.868, 2.918, 8.026], [9.285, 6.987, 6.338], [3.149, 9.836, 8.895], [4.82, 4.742, 12.983], [9.59, 3.572, 8.665], [6.321, 9.27, 5.405], [5.234, 1.3, 11.557], [9.541, 9.507, 8.246], [2.098, 0.793, 10.928], [3.066, 2.214, 6.105], [3.647, 10.055, 18.843], [0.346, 6.641, 5.947], [4.93, 4.41, 20.554], [8.387, 4.35, 20.454], [10.178, 0.598, 21.064], [3.125, 0.83, 23.139], [6.574, 8.413, 20.989], [8.375, 9.922, 22.66], [4.798, 9.578, 20.524], [6.624, 7.517, 24.674], [10.152, 1.785, 19.422], [2.724, 7.643, 13.033], [9.999, 5.793, 20.914], [6.875, 1.623, 19.131], [10.125, 6.078, 23.15], [3.121, 4.704, 24.624], [8.378, 3.413, 24.247], [4.797, 7.752, 19.583], [4.876, 8.665, 24.244], [2.961, 0.995, 16.938], [1.376, 7.194, 22.858], [4.874, 1.948, 22.854], [4.875, 7.196, 22.856], [3.123, 9.954, 24.607], [10.116, 8.553, 20.773], [8.259, 9.603, 20.606], [6.9, 4.312, 16.37], [6.593, 7.575, 17.455], [6.229, 9.923, 18.903], [5.287, 9.793, 16.049], [10.123, 7.516, 24.673], [3.125, 6.077, 23.15], [3.113, 0.604, 20.991], [1.463, 4.334, 20.481], [6.57, 3.23, 20.482], [9.656, 7.305, 17.272], [6.624, 6.08, 23.148], [2.967, 1.599, 19.117], [10.129, 2.263, 24.667], [1.38, 5.819, 19.11], [8.375, 8.668, 24.245], [2.573, 8.864, 15.337], [8.38, 4.672, 22.668], [1.379, 1.948, 22.848], [1.37, 9.92, 22.66], [6.601, 0.587, 20.976], [6.627, 9.96, 24.616], [3.29, 3.248, 20.408], [4.88, 9.921, 22.661], [10.13, 4.706, 24.625], [1.322, 9.686, 20.592], [3.125, 2.26, 24.674], [1.33, 2.926, 18.948], [8.262, 5.648, 18.822], [4.87, 4.67, 22.668], [4.874, 3.413, 24.249], [10.158, 3.292, 20.81], [6.625, 4.707, 24.618], [2.325, 9.511, 17.252], [4.878, 1.34, 16.508], [10.056, 7.087, 19.326], [2.93, 8.425, 20.869], [8.374, 7.197, 22.856], [10.127, 0.829, 23.141], [6.625, 2.266, 24.67], [1.375, 8.664, 24.245], [6.625, 0.831, 23.142], [3.127, 7.514, 24.676], [10.124, 9.958, 24.616], [8.376, 1.948, 22.854], [4.68, 5.619, 15.476], [8.492, 2.899, 18.933], [1.378, 3.412, 24.246], [1.375, 4.668, 22.665], [2.899, 7.143, 19.318], [8.037, 5.812, 16.541], [5.742, 4.353, 14.775], [1.307, 8.325, 18.948], [1.277, 8.811, 13.72], [4.96, 2.698, 15.121], [10.349, 8.041, 14.892], [8.602, 0.387, 19.063], [4.898, 2.101, 18.432], [5.888, 8.133, 12.74], [6.803, 9.492, 17.153], [6.824, 1.052, 17.078], [9.443, 5.232, 15.636], [6.744, 5.769, 21.028], [5.325, 5.474, 18.966], [9.276, 6.19, 13.429], [8.392, 9.326, 16.156], [8.246, 8.077, 19.279], [2.153, 2.764, 12.756], [0.389, 9.706, 16.813], [0.182, 8.147, 12.48], [3.251, 7.587, 17.574], [4.691, 7.758, 14.7], [3.191, 5.747, 20.908], [6.547, 7.011, 19.484], [1.211, 0.429, 18.984]]}, "run_times": ["melt and quench of 2 cells with the learned potential PET-MAD, 64 runs (170 atoms): 2,543 to 5,488 s each on 4 vCPUs (AMD EPYC, Intel Xeon).", "r²SCAN relaxation, 128 runs (170 atoms): 110 to 845 s each on 16 vCPUs (AMD EPYC, Intel Xeon).", "HSE06 single point, 4 runs (170 atoms): 463 to 545 s each on 16 vCPUs (AMD EPYC)."]}